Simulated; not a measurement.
{"formula": "Nb12Al3Sn", "space_group": "Pmmm", "property": "Bader charges", "method": {"name": "r²SCAN, with Bader's analysis of the density", "program": "our DFT code", "known_error": "In our tests on over 100 crystals, our DFT code's and VASP's mean charges of an element differed by 0.01 e in the median, and by about 0.3 e at most, in perchlorates, where our DFT code's match a calculation with all the electrons."}, "notes": ["Sites are numbered by element in the order of the structure's list, and are given only where an element's atoms differ by 0.05 e or more.", "A Bader charge is not an oxidation state: in a salt it's usually smaller, and in an alloy it also counts how the atoms share the space.", "Our own script averages the atoms' charges, and gives any maximum of the density on a bond between two like atoms of a non-metal or metalloid to those atoms.", "Electrons between the atoms, as in an electride, count as an atom's unless the density has a maximum there.", "The values leave out spin–orbit coupling."], "structure": {"cell": {"a": 5.208, "b": 5.239, "c": 10.401}, "sites": [["Nb", "2i", 0.2601, 0, 0], ["Nb", "2j", 0.2391, 0, 0.5], ["Nb", "2r", 0, 0.5, 0.1243], ["Nb", "2r", 0, 0.5, 0.3677], ["Nb", "4v", 0.5, 0.2443, 0.2429], ["Al", "1f", 0.5, 0.5, 0], ["Al", "2q", 0, 0, 0.2506], ["Sn", "1h", 0.5, 0.5, 0.5]], "relaxed_in": "r²SCAN", "starting_structure": "a calculated one from the Alexandria database"}, "values": {"mean_charges_e": {"Nb": 0.13, "Al": -0.15, "Sn": -1.06}, "charges_of_unlike_sites_e": {"Nb1": 0.08, "Nb2": 0.15, "Nb3": 0.05, "Nb4": 0.2, "Nb5": 0.14, "Al1": -0.22, "Al2": -0.12}, "mean_basin_volumes_Å3": {"Nb": 18.0, "Al": 15.1, "Sn": 22.6}}, "ground_state": {"method": "r²SCAN", "program": "our DFT code", "energy_above_hull_meV_per_atom": 28, "magnetic_order": "none"}, "run_times": {"this_property": ["Our DFT code, r²SCAN single point with Bader charges (16 atoms, 320 k-points): 18 s on 16 vCPUs (AMD EPYC)."]}}